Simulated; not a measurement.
{"step": "SiH2Br2* → SiH2Br* + Br*", "face": "W(110)", "about": "Part of a network of reactions for the thermal atomic layer deposition of W on itself. The slab was cut from the crystal at rev-vdW-DF2's lattice (a = 3.172 Å), and is 6.7 Å thick, with its lowest 50% of atoms held. In rev-vdW-DF2's tests of this slab with Cl, CO and an adatom, a finer k-mesh than the energies' moved an energy of adsorption by up to 0.04 eV (2.1%), a wider cell (where the site was the same) by 0.010 eV (0.5%), and more held layers by 0.02 eV (0.8%), where the percentages are of those energies' mean size.", "method": "Plane-wave PAW DFT in our DFT code. rev-vdW-DF2 made the structures and vibrations, from starts that learned potentials proposed, and r²SCAN+rVV10, optB88-vdW and RPBE are single points on those structures. optB88-vdW is close kin to rev-vdW-DF2, so their agreement shows little, and RPBE has no dispersion, so it binds large fragments too weakly. A star marks what is adsorbed. Each fragment is alone in its cell on a clean face, where a film that grows is crowded and rough. Energies are electronic, with no zero-point energy unless they say so. The slab is W64, with its lowest 32 atoms held, in a cell of 1.14 nm² by 22.5 Å, with a dipole correction. Its k-mesh is 3×3 for structures and 3×3 for energies, which are extrapolated from a Gaussian smearing of 0.2 eV. Each energy had a search for lower electronic states. rev-vdW-DF2's also tested for a magnet, and the other methods have spin only where it found one. Wavenumbers are with the slab held still, so by the reduced mass the stretch of a bond to one of its atoms is too low, by up to about half where that atom is much the lighter. Reactants and products are each at their lowest found, and apart, from runs that aren't among those timed here. For a metal complex that any cycle doses, a whole silane, H2, O2, O3 and N2O, that is only among the forms in which it lands from the gas. Free molecules and solids were relaxed in rev-vdW-DF2 too, in cells and meshes of their own, and each method has one cutoff for them and the slab. Atoms count as bonded within 1.22 times the sum of their covalent radii plus 0.1 Å, and hollows of different stacking aren't told apart.", "search": "The learned potential PET-MAD began 18 scans and 40 guesses with the bonds half made, and refined the lowest, which it also tried at 24 other places. Another learned potential climbed from 32 copies of the lowest tops. DFT tried 2 of the lowest paths, and a lower one may exist. Moves between sites and conformers are taken to be faster than the step. One calculator jumped between all these structures, which is the likely cause of any warning on its trajectory's energy.", "known_errors": ["Against 15 barriers of small molecules on Ru, Rh, Ir and NiAl, derived from measurements (three are those of functionals that match molecular beams, one of them RPBE), the mean absolute error was 0.41 eV (46% of the mean size) in rev-vdW-DF2, 0.50 (55%) in r²SCAN+rVV10, 0.35 (39%) in optB88-vdW and 0.16 (18%) in RPBE. On average rev-vdW-DF2 put the 7 from the gas 0.56 eV (77%) too low, the 5 splittings on the surface 0.29 eV (31%) too low and the 3 recombinations 0.28 eV (22%) too high. In rev-vdW-DF2, 29 differences between them of over 0.2 eV (0.87 on average) were 58% off, and 86% had the right sign. So rev-vdW-DF2 missed our pass mark (0.2 eV and 25%, with differences under 50% off and 85% right in sign). RPBE met it. Trends between faces are barely tested. No measured case had a halogen, a precursor or a large ligand, or was on Mo or a silicide.", "A random 162 steps were searched again on PET-MAD alone, about three times as hard and from another seed. In rev-vdW-DF2 its top was over 0.1 eV lower (about 14% of a typical barrier) in 24, and that much higher in 11. Only 10 of the lower ones were converged saddles that lead to the products, and those were at most 0.5 eV lower.", "As a test of the program alone, VASP made r²SCAN+rVV10 single points on the same structures for 1099 steps of smaller fragments without spin. Its barriers differed from our DFT code's by a mean 0.004 eV (0.6% of their mean size), and by at most 0.03."], "outcome": "The top is a saddle that was converged on DFT's forces, with a negative curvature along its mode. DFT relaxations from its two sides gave the structures before and after it. Those could stop at 0.05 eV/Å, so either may be a shelf and no true minimum.", "top_above_the_reactants_eV": {"rev-vdW-DF2": 0.13, "r²SCAN+rVV10": 0.24, "optB88-vdW": 0.14, "RPBE": 0.27, "range": "0.14 eV, 72% of their mean size (0.11 eV without RPBE)"}, "top_above_the_free_molecule_eV": {"rev-vdW-DF2": -2.75, "r²SCAN+rVV10": -3.07, "optB88-vdW": -2.55, "RPBE": -1.56, "range": "1.51 eV, 61% of their mean size (0.52 eV without RPBE)", "signs": "agree"}, "reaction_energy_eV": {"rev-vdW-DF2": -1.0, "r²SCAN+rVV10": -1.1, "optB88-vdW": -0.98, "RPBE": -1.05, "range": "0.12 eV, 12% of their mean size (0.12 eV without RPBE)", "signs": "agree"}, "rates": {"about": "By transition-state theory, at kT/h over the highest in free energy of the top and the two sides, with no tunnelling, diffusion or count of equivalent paths. Where two fragments meet, a constant is per site, and is to be multiplied by both coverages. The adsorbate's atoms vibrate harmonically on a rigid slab, with imaginary modes and those under 50 cm⁻¹ raised to that, which understates the entropy of what is loosely bound.", "°C": [200, 300, 400], "forward": {"rev-vdW-DF2_zero_point_change_to_the_top_eV": -0.06, "rev-vdW-DF2_prefactor_over_the_top_at_300_°C_per_s": "4.9e+12", "log10_rate_constant_per_s": {"rev-vdW-DF2": [12.0, 12.1, 12.3], "r²SCAN+rVV10": [10.7, 11.1, 11.4], "optB88-vdW": [11.8, 12.0, 12.1], "RPBE": [10.5, 10.9, 11.2], "range": [1.5, 1.2, 1.1], "range_without_RPBE": [1.3, 1.0, 0.9]}}, "backward": {"rev-vdW-DF2_zero_point_change_to_the_top_eV": -0.05, "rev-vdW-DF2_prefactor_over_the_top_at_300_°C_per_s": "9.0e+12", "log10_rate_constant_per_s": {"rev-vdW-DF2": [1.5, 3.5, 5.0], "r²SCAN+rVV10": [-0.8, 1.6, 3.3], "optB88-vdW": [1.5, 3.6, 5.0], "RPBE": [-0.5, 1.9, 3.6], "range": [2.3, 2.0, 1.7], "range_without_RPBE": [2.3, 2.0, 1.7]}}, "from_the_gas": {"about": "Of an ideal gas that is trapped at every collision, and then either leaves or takes this step, on 15 sites a nm².", "collisions_per_site_and_s_at_10_Pa": [5900.0, 5300.0, 4900.0], "log10_chance_per_collision": {"rev-vdW-DF2": [0.0, 0.0, 0.0], "r²SCAN+rVV10": [0.0, 0.0, 0.0], "optB88-vdW": [0.0, 0.0, 0.0], "RPBE": [0.0, 0.0, 0.0], "range": [0.0, 0.0, 0.0], "range_without_RPBE": [0.0, 0.0, 0.0]}}}, "in_rev-vdW-DF2": {"apart": {"SiH2Br2*": "Br to 1 W (×2); Si to 4 W; H to 1 W (×2)", "Br*": "Br to 3 W", "SiH2Br*": "Si to 3 W; H to 1 W (×2)"}, "along_the_path": {"before": {"eV_against_the_top_on_the_structures_mesh": -0.13, "parting_Si2–Br5_Å": 2.34, "bonded": "Br to 1 W (×2); Si to 4 W; H to 1 W (×2)"}, "top": {"eV_against_the_top_on_the_structures_mesh": 0.0, "parting_Si2–Br5_Å": 2.78, "bonded": "Br to 1 W (×2); Si to 4 W; H to 1 W (×2)"}, "after": {"eV_against_the_top_on_the_structures_mesh": -2.84, "parting_Si2–Br5_Å": 3.87, "bonded": "Br to 3 W (×2); Si to 4 W; H to 3 W (×2)"}}, "at_the_top": {"bonds_to_the_slab_Å": {"Br1–W(s)": [2.73], "Si2–W(s)": [2.5, 2.5, 2.85, 2.99], "H3–W(s)": [1.89], "H4–W(s)": [1.9], "Br5–W(s)": [2.63]}, "own_bonds_Å": {"Br1–Si2": 2.44, "Si2–H3": 1.69, "Si2–H4": 1.69, "Si2–Br5": 2.78}, "bader_charge_e": -0.95, "bader_charges_e": {"Br1": -0.52, "Si2": 1.01, "H3": -0.48, "H4": -0.48, "Br5": -0.48}, "work_function_eV": {"clean": 5.02, "with_it": 4.9}, "d_band_centre_of_the_bonded_atoms_when_clean_eV": 0.0, "largest_move_of_a_slab_atom_Å": 0.1, "wavenumbers_cm-1": "70i 46 48 59 89 147 186 232 290 433 436 897 921 1397 1413", "structure_Å": "Br1 0.00 0.00 2.82; Si2 -1.84 1.30 1.90; H3 -0.94 2.73 1.91; H4 -2.89 -0.03 1.91; Br5 -4.02 2.85 2.68; W(s) -0.04 0.03 0.09; W(s) -0.97 2.69 0.01; W(s) -3.77 2.67 0.07; W(s) -2.86 0.01 0.01"}}, "notes": ["Past the top further bonds part, to give 2 Br* + 2 H* + Si*, so the path doesn't end at the equation's products, and any backward rate follows only from detailed balance."], "doubts": ["Some of these results are doubtful; see the notes after them."], "notes_on_the_results": {"doubts": ["On PET-MAD the molecule broke as it landed in 80 of 112 tries, so it probably also has a faster way to split than this one."]}, "run_times": ["a search for a fragment's poses with the learned potential PET-MAD (69 atoms): 643 s on 16 vCPUs (AMD EPYC).", "a search for a step's saddles with the learned potential PET-MAD (69 atoms): 516 s on 16 vCPUs (AMD EPYC).", "rev-vdW-DF2 search for a saddle and its ends in our DFT code, with the learned potential PET-MAD choosing the steps (69 atoms): 1,703 s on 16 vCPUs (Intel Xeon).", "rev-vdW-DF2 relaxation of a slab in our DFT code (64 atoms): 78 s on 16 vCPUs (Intel Xeon).", "rev-vdW-DF2 single point on a slab in our DFT code, with a search for lower electronic states, 3 runs (64 to 69 atoms): 35 to 356 s each on 16 vCPUs (AMD EPYC).", "r²SCAN+rVV10 single point on a slab in our DFT code, with a search for lower electronic states, 2 runs (64 to 69 atoms): 196 to 321 s each on 16 vCPUs (Intel Xeon).", "optB88-vdW single point on a slab in our DFT code, with a search for lower electronic states, 2 runs (64 to 69 atoms): 57 to 75 s each on 16 vCPUs (AMD EPYC).", "RPBE single point on a slab in our DFT code, with a search for lower electronic states, 2 runs (64 to 69 atoms): 36 to 37 s each on 16 vCPUs (AMD EPYC).", "searches for saddles and their ends with a learned potential, and not DFT (69 atoms): 26 s on one shared H100.", "rev-vdW-DF2 force constants of an adsorbate by finite differences in our DFT code (69 atoms): 686 s on 16 vCPUs (AMD EPYC)."]}